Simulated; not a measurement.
{"subject": "Diffusion of one Zn adatom on bare θ-TaN(0001), ending in Ta", "series": ["Adatoms on bare θ-TaN(0001), ending in Ta, in which the adatom changes", "Zn adatoms on bare faces of compounds and semiconductors, in which the substrate changes"], "substrate": "The cell has Ta₄₈N₃₆ and one adatom, in 10.15 × 10.15 Å at 120°, and is 24.1 Å high. The slab was cut from the bulk crystal, with 7 atomic layers, and Ta outermost on both sides. The lowest 3 are held at the bulk's places. Its lattice constants are r²SCAN+rVV10's. θ-TaN has the structure of WC, and isn't the usual hexagonal phase, ε. Barrier films are mostly cubic or amorphous. The clean slab was relaxed in each semilocal method, also from one random shake, which found nothing lower by over 0.02 eV.", "method": {"rev-vdW-DF2": "Plane-wave PAW in the DFT code, with a cutoff of 510 eV (the middle of a smooth one), 3 × 3 k-points centred on Γ, Gaussian smearing of 0.15 eV extrapolated to zero, and a dipole correction. Sites and saddles were run without spin, unless a test of each found a lower magnetic state. Each site and saddle is converged to 0.03 eV/Å on DFT's own forces, and each saddle's DFT curvature along its path is negative or nearly zero, unless a doubt says otherwise. Forces had an SCF tolerance of 1e-6 eV an atom, which is looser than the default. Each energy had the default, and the program's search for lower electronic states. In a magnetic slab that search keeps the order of the slab's moments.", "r²SCAN+rVV10": "Converged in the same way in the same cell, with a cutoff of 510 eV. Its points began at rev-vdW-DF2's, and it had no search of its own for other sites or paths.", "RPBE": "Converged in the same way in the same cell, with a cutoff of 510 eV. Its points began at rev-vdW-DF2's, and it had no search of its own for other sites or paths.", "search": "The learned potential PET-MAD-S v1.6.0 and then PET-OMat-S v1.0.0, corrected to this case's 35 rev-vdW-DF2 points, proposed the structures. From 6 unlike places it found 2 sites and traced 2 paths between sites. Exchange with the surface's atoms isn't covered. Every energy here is DFT's, but which sites a saddle joins, and the stability of each point in other directions, rest on that corrected potential.", "left_out": "The energies have no zero-point or thermal part, and no spin–orbit coupling. The cell is neutral, and the surface has no defects but those named."}, "known_errors": ["Against 87 measured barriers on flat faces, mostly of metals, r²SCAN+rVV10's median error is 26% (0.08 eV), more often too high than too low, which misses our mark of 20%. Between cases that share an adatom or a substrate and differ by over 0.1 eV, it has the right order in 169 of 186 pairs, with a mean error of 47% of the mean difference. The measurements have errors too, and those of different laboratories sometimes differ severalfold. Only 9 of them aren't on metals (Ge(001), Si(001), TiO2(110), graphene), and there the median error is 31% (0.09 eV), or 26% in PBEsol.", "Against 26 measured adsorption energies of metal atoms, nearly all on metals, r²SCAN+rVV10's median error is 26% (0.53 eV; always guessing the measured median gives 15%), and it binds too strongly in 21. That misses our mark of 10%.", "A harder search from other starts, begun on another potential, was made for 19 random cases of this sort (4 slower ones, on the less symmetric faces above all, had not ended, and may do worse). It changed 1 of 18 barriers by over 0.03 eV (+0.12 eV), and 3 more had a value in only one of the searches. Rearranged structures are only met by chance, and it met one over 0.1 eV below the usual search's lowest in 4 of those cases. In one its lowest site was 0.1 eV (3%) lower.", "Thicker or wider slabs of this sort weren't tried with an adatom."], "meanings": "An adsorption energy is from the clean slab and the free atom, and is negative where the atom binds. A barrier for hopping is the highest saddle on the lowest route that was found from the adatom's lowest site to a copy of it, less that site's energy. A structure counts as rearranged, and not as a site, if an atom of the slab has left its place, or if the adatom lies over 2 Å below where it would touch the slab from above (by covalent radii).", "doubts": ["Some of these results are doubtful; see the notes after them."], "energies_eV": {"barrier for hopping, in the easiest direction": {"rev-vdW-DF2": 0.227, "r²SCAN+rVV10": 0.259, "RPBE": 0.207}, "adsorption energy": {"rev-vdW-DF2": -1.71, "r²SCAN+rVV10": -2.265, "RPBE": -1.399}}, "agreement_between_methods": ["The barrier for hopping spans 0.052 eV among these 3 methods, or 23% of their mean size.", "The adsorption energy spans 0.866 eV among these 3 methods, or 48% of their mean size.", "They agree on the sign of each energy that more than one of them gives."], "rates_per_second": {"about": "At 25, 100, 250 and 400 °C, for crossing one copy of that saddle from the site that its barrier counts from, by transition-state theory with no tunnelling or recrossing. Every method takes rev-vdW-DF2's prefactors, which treat the adatom alone, on a held slab, as a quantum harmonic oscillator. The prefactors haven't been checked against measurements, and an error of 0.1 eV in a barrier changes a rate 49-fold at 25 °C and 5.6-fold at 400 °C.", "hopping, in the easiest direction": {"prefactor": "2.6e12, 2.6e12, 2.6e12, 2.6e12 (from vibrations of 2.6, 2.6 and 4.9 THz at the site, and 2.6 and 4.8 THz across the saddle)", "rev-vdW-DF2": "3.8e8, 2.2e9, 1.7e10, 5.2e10", "r²SCAN+rVV10": "1.1e8, 8.2e8, 8.3e9, 3.0e10", "RPBE": "8.2e8, 4.2e9, 2.6e10, 7.3e10", "fastest_over_slowest": "7.6, 5, 3.2, 2.5"}}, "routes_in_rev-vdW-DF2": {"barrier for hopping, in the easiest direction": "Routes of this height span the whole plane. On the corrected potential one of them has 2 moves, of 1.7 and 1.7 Å, and advances by (0.0, 2.9) Å."}, "sites_and_saddles_in_rev-vdW-DF2": {"lowest site": {"nearest_neighbours_A": "3 Ta at 2.70", "height_over_the_clean_slab's_outermost_atom_A": 2.08, "most_displaced_atom_of_the_slab": "Ta, by 0.03 Å", "adatom's_Bader_charge_e": -0.16, "adatom's_Hirshfeld_moment_muB": 0.0, "change_in_the_work_function_eV": -0.47, "atoms_around_the_adatom_A": "Zn 0.00 0.00 0.00; Ta 0.86 1.49 -2.08; Ta -1.73 0.00 -2.08; Ta 0.86 -1.50 -2.08; N 1.70 0.00 -3.54; N -0.85 1.47 -3.54; N -0.85 -1.47 -3.54; Ta 3.39 0.00 -2.08; Ta -1.70 2.94 -2.08; Ta -1.70 -2.94 -2.08"}, "saddle of the hop": {"energy_over_the_lowest_site_eV": 0.227, "nearest_neighbours_A": "1 Ta at 2.64, 1 Ta at 2.65, 1 Ta at 3.16", "height_over_the_clean_slab's_outermost_atom_A": 2.15, "most_displaced_atom_of_the_slab": "Ta, by 0.04 Å", "adatom's_Bader_charge_e": -0.12, "adatom's_Hirshfeld_moment_muB": 0.0, "change_in_the_work_function_eV": -0.49, "adatom's_rough_share_of_the_motion_along_the_path": 0.99, "atoms_around_the_adatom_A": "Zn 0.00 0.00 0.00; Ta -1.20 -0.93 -2.17; Ta 1.40 0.58 -2.17; Ta -1.17 2.02 -2.13; Ta 1.37 -2.36 -2.12; N -0.32 0.56 -3.62"}, "other site 1": {"energy_over_the_lowest_site_eV": 0.17, "nearest_neighbours_A": "1 Ta at 2.71, 2 Ta at 2.72", "height_over_the_clean_slab's_outermost_atom_A": 2.1, "most_displaced_atom_of_the_slab": "Ta, by 0.03 Å", "adatom's_Bader_charge_e": -0.16, "adatom's_Hirshfeld_moment_muB": 0.0, "change_in_the_work_function_eV": -0.45, "atoms_around_the_adatom_A": "Zn 0.00 0.00 0.00; Ta -0.86 -1.48 -2.10; Ta 1.72 0.01 -2.10; Ta -0.86 1.50 -2.10; N 0.00 0.01 -3.56; Ta 1.68 -2.91 -2.09; Ta -3.36 0.01 -2.09; Ta 1.68 2.92 -2.09"}}, "clean_surface": {"work_function_eV": {"rev-vdW-DF2": 5.22, "r²SCAN+rVV10": 5.22, "RPBE": 4.92}, "top_layer's_d_band_centre_from_the_Fermi_level_eV": {"rev-vdW-DF2": {"Ta": 1.27}}, "largest_Hirshfeld_moment_of_an_atom_muB": {"rev-vdW-DF2": 0.0, "r²SCAN+rVV10": 0.32, "RPBE": 0.0}}, "free_atom": {"moment_muB": {"rev-vdW-DF2": 0.0, "r²SCAN+rVV10": 0.0, "RPBE": 0.0}}, "notes_on_the_results": {"doubts": ["For the clean slab, the program warned in r²SCAN+rVV10 that a lower magnetic order may exist.", "For the clean slab, the program warned in r²SCAN+rVV10 that it couldn't confirm the electronic state as the lowest.", "The clean slab is magnetic in r²SCAN+rVV10 (up to 0.32 μB on an atom), but not in rev-vdW-DF2 and RPBE. That magnetism may be an error of the functional, which its values then carry."]}, "run_times": ["r²SCAN+rVV10 relaxation of a clean slab (84 atoms): 3,736 s on 16 vCPUs (AMD EPYC).", "rev-vdW-DF2 relaxation of a clean slab, 2 runs (84 atoms): 76 to 416 s each on 16 vCPUs (AMD EPYC).", "search for sites and paths on the learned potential PET-MAD-S v1.6.0 (85 atoms): 55 s on 8 vCPUs (Intel Xeon).", "rev-vdW-DF2 single points that steer the search in the DFT code, 3 runs (85 atoms): 70 to 511 s each on 16 vCPUs (AMD EPYC, Intel Xeon).", "search for sites and paths on the learned potential PET-OMat-S v1.0.0, corrected to the DFT points so far, 5 runs (85 atoms): 116 to 281 s each on 8 vCPUs (AMD EPYC).", "rev-vdW-DF2 points that settle a minimum, and its search for lower states, in the DFT code, 2 runs (85 atoms): 717 to 3,060 s each on 16 vCPUs (Intel Xeon).", "rev-vdW-DF2 points that settle a saddle, and its search for lower states, in the DFT code, 3 runs (85 atoms): 1,613 to 4,773 s each on 16 vCPUs (Intel Xeon, Intel Xeon 6975P-C).", "rev-vdW-DF2 single point of a clean slab, with the search for lower states, in the DFT code (84 atoms): 363 s on 16 vCPUs (AMD EPYC).", "rev-vdW-DF2 states of a free atom in the DFT code (1 atoms): 20 s on 8 vCPUs (AMD EPYC).", "rev-vdW-DF2 single points for the adatom's vibrations in the DFT code, 2 runs (85 atoms): 278 to 506 s each on 16 vCPUs (AMD EPYC, Intel Xeon).", "r²SCAN+rVV10 single point of a clean slab, with the search for lower states, in the DFT code (84 atoms): 2,567 s on 16 vCPUs (AMD EPYC).", "r²SCAN+rVV10 states of a free atom in the DFT code (1 atoms): 29 s on 8 vCPUs (AMD EPYC).", "r²SCAN+rVV10 points that settle a minimum, and its search for lower states, in the DFT code, 2 runs (85 atoms): 2,172 to 3,389 s each on 16 vCPUs (AMD EPYC, Intel Xeon).", "r²SCAN+rVV10 points that settle a saddle, and its search for lower states, in the DFT code (85 atoms): 1,993 s on 16 vCPUs (AMD EPYC).", "RPBE relaxation of a clean slab, 2 runs (84 atoms): 134 to 441 s each on 16 vCPUs (AMD EPYC).", "RPBE single point of a clean slab, with the search for lower states, in the DFT code (84 atoms): 514 s on 16 vCPUs (AMD EPYC).", "RPBE states of a free atom in the DFT code (1 atoms): 15 s on 8 vCPUs (AMD EPYC).", "RPBE points that settle a minimum, and its search for lower states, in the DFT code, 2 runs (85 atoms): 965 to 1,172 s each on 16 vCPUs (Intel Xeon).", "RPBE points that settle a saddle, and its search for lower states, in the DFT code (85 atoms): 957 s on 16 vCPUs (AMD EPYC)."]}